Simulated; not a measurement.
{"material": "amorphous Hf₄₄Al₂₉Si₁₇Zr₁₀ oxynitride with 19% N", "family": "amorphous high-κ oxides", "design": {"base": "Hf", "second": "Al", "second_percent": 29, "third": "Si", "third_percent": 17, "fourth": "Zr", "fourth_percent": 10, "nitrogen": 19}, "nominal_atomic_percent": {"Al": 10.76, "Hf": 16.33, "N": 11.95, "O": 50.93, "Si": 6.31, "Zr": 3.71}, "method": "One cell of this glass, which learned potentials quenched from the melt and DFT then relaxed. One cell's values scatter about the glass's. Springs kept the hot anions from pairing. So fast a quench leaves more disorder than a real glass has, and the composition may really crystallise or unmix. VASP then calculated the cells in r²SCAN+rVV10 at one k-point, without spin. A cell counts as relaxed if no force is over 0.15 eV/Å. A learned potential proposes how the ions follow a strain or a field, and directions in which it slides are pinned. That can leave one cell's modulus a fifth too high. The moduli are Voigt's averages, an upper bound. Neighbours are counted within 1.32 times the cation's usual distance to its three nearest anions, and their means are over the cations. The mean bond length averages each kind of bond's median. The formation energy is from the elements' crystals and molecules, whose runs had their own cutoff and k-meshes, with no correction. The electrons' responses are plain r²SCAN's. The spectrum is of independent electrons on a finer mesh, with the empty bands raised by HSE06's shift. Tauc's line is fitted where α is 30,000 to 200,000 per cm, and no gap is given where it ends well below the cells' lowest transitions. The index is at 633 nm, from ε∞ in a finite field, with that spectrum's dispersion.", "check_against_measurements": {"summary": "Against measurements on dense films and bulk glasses of oxides and oxynitrides, this method's mean error, and its root-mean-square error in a change, were: density 1% low and 5% (45 cases); Young's modulus 18% low and 21% (29 cases); index 1% high and 3% (34 cases); dielectric constant κ 3% low and 37% (76 cases); Tauc gap 13% low and 23% (31 cases, and 1 with no value). Over amorphous materials of all sorts, they were 1% high and 2% for 50 bond lengths, and 1% high and 13% for 53 coordination numbers. No formation energy or thermal conductivity was compared.", "properties": {"density": {"bar": "met", "least_change_taken_as_resolved": "12%"}, "Young's modulus": {"bar": "missed, with an error in a change of 21% (23% among films), against a bar of 11% and 64% for predicting no change", "least_change_taken_as_resolved": "26%"}, "refractive index": {"bar": "missed, with an error in a change of 4.1% among films, against a bar of 3.5% and 19% for predicting no change", "least_change_taken_as_resolved": "7%"}, "dielectric constant κ": {"bar": "missed, with an error in a change of 37% (45% among films), against a bar of 15% and 90% for predicting no change", "least_change_taken_as_resolved": "57%"}, "Tauc gap": {"bar": "missed, with an error in a change of 23%, against a bar of 9% and 39% for predicting no change", "least_change_taken_as_resolved": "26%"}, "mean bond length": {"bar": "missed, with an error in a change of 2.7% among films, against a bar of 2% and 22% for predicting no change", "least_change_taken_as_resolved": "4%"}, "mean coordination number": {"bar": "missed, with an error in a change of 13% (15% among films), against a bar of 10% and 69% for predicting no change", "least_change_taken_as_resolved": "17%"}}}, "atoms_in_the_cell": {"Al": 10, "Hf": 16, "N": 12, "O": 51, "Si": 7, "Zr": 4}, "density_g_per_cm3": 5.847, "youngs_modulus_gpa": 126.491, "mean_coordination": 5.054, "mean_bond_length_angstrom": 1.983, "formation_energy_ev_per_atom": -2.993, "static_dielectric_constant": 11.269, "refractive_index": 1.951, "tauc_gap_ev": 4.284, "bulk_modulus_gpa": 99.901, "shear_modulus_gpa": 49.067, "electronic_dielectric_constant": 3.68, "hse06_gap_between_levels_at_gamma_ev": 3.716, "failures": [], "structure_from_the_learned_potential": {"cubic_cell_side_angstrom": 11.007, "positions_angstrom": {"Al": [[4.183, 9.78, 8.351], [0.406, 1.072, 2.547], [4.466, 9.308, 0.338], [9.973, 7.234, 10.927], [5.83, 0.098, 2.102], [8.012, 10.981, 4.173], [7.037, 4.855, 6.667], [4.775, 6.51, 5.067], [3.295, 2.164, 1.352], [8.011, 5.477, 1.382]], "Hf": [[8.619, 4.263, 9.34], [8.146, 1.988, 1.176], [6.222, 7.679, 2.881], [2.503, 7.558, 10.154], [9.858, 5.352, 6.162], [0.385, 10.264, 4.889], [9.23, 9.986, 8.36], [3.193, 5.586, 2.277], [1.483, 10.653, 7.787], [1.065, 8.895, 1.733], [2.606, 5.655, 7.076], [1.284, 6.776, 4.511], [4.419, 1.733, 8.823], [8.942, 3.22, 4.039], [3.472, 4.331, 10.221], [3.312, 0.148, 4.102]], "N": [[4.786, 6.262, 3.194], [2.994, 6.915, 5.566], [5.245, 5.079, 6.243], [9.146, 5.606, 10.909], [8.411, 5.818, 7.712], [10.601, 3.578, 5.333], [4.927, 10.326, 9.935], [3.505, 2.25, 10.527], [5.167, 2.119, 6.575], [10.68, 10.462, 6.759], [8.497, 1.658, 5.224], [6.065, 7.832, 4.974]], "O": [[7.49, 3.417, 7.632], [5.16, 9.404, 7.027], [0.67, 7.754, 10.855], [7.186, 0.938, 2.882], [1.637, 4.135, 9.102], [9.857, 2.014, 2.478], [10.044, 8.198, 1.552], [4.056, 3.684, 8.247], [3.352, 0.34, 7.959], [0.411, 10.994, 1.055], [5.335, 5.128, 10.12], [0.483, 2.026, 10.312], [4.978, 10.224, 4.413], [9.385, 7.967, 9.405], [6.576, 0.659, 0.526], [1.63, 10.525, 3.062], [1.024, 1.733, 7.779], [8.025, 3.874, 2.237], [10.091, 6.605, 4.669], [7.589, 9.28, 3.31], [6.605, 6.549, 0.865], [8.852, 0.926, 7.872], [10.224, 3.402, 8.354], [8.089, 4.663, 5.22], [8.28, 8.557, 7.319], [1.981, 7.314, 2.583], [1.742, 2.232, 2.384], [0.451, 1.27, 4.545], [2.23, 10.38, 5.78], [6.377, 1.189, 8.902], [0.718, 6.004, 6.604], [2.548, 9.026, 8.608], [3.76, 3.859, 1.498], [6.775, 7.241, 9.257], [7.725, 10.083, 9.656], [4.197, 0.825, 2.217], [5.45, 9.377, 1.769], [2.673, 5.89, 0.334], [7.102, 10.522, 5.69], [0.36, 8.519, 3.902], [3.166, 6.266, 8.83], [0.039, 10.551, 9.446], [9.264, 0.868, 10.993], [9.662, 10.352, 3.831], [1.736, 4.959, 3.638], [8.061, 6.661, 2.786], [2.839, 3.885, 6.063], [4.61, 7.672, 10.65], [2.735, 9.135, 0.583], [7.733, 3.149, 10.645], [3.234, 1.966, 4.611]], "Si": [[5.853, 6.603, 10.432], [10.796, 0.601, 10.689], [4.444, 3.613, 6.595], [6.474, 10.987, 10.026], [5.862, 9.385, 5.577], [0.684, 2.88, 8.94], [8.167, 7.358, 8.41]], "Zr": [[10.162, 1.715, 6.521], [7.016, 1.496, 6.859], [1.634, 3.083, 4.458], [9.263, 8.165, 3.411]]}}, "structure_relaxed_by_dft": {"cubic_cell_side_angstrom": 10.988, "positions_angstrom": {"Al": [[4.168, 9.751, 8.328], [0.399, 1.072, 2.547], [4.446, 9.31, 0.339], [9.947, 7.236, 10.911], [5.823, 0.1, 2.103], [8.007, 10.967, 4.175], [7.01, 4.868, 6.655], [4.762, 6.499, 5.062], [3.288, 2.159, 1.359], [7.977, 5.472, 1.379]], "Hf": [[8.575, 4.254, 9.318], [8.119, 1.986, 1.178], [6.217, 7.678, 2.87], [2.498, 7.553, 10.14], [9.838, 5.328, 6.171], [0.4, 10.239, 4.875], [9.225, 9.979, 8.338], [3.193, 5.577, 2.264], [1.485, 10.636, 7.777], [1.053, 8.869, 1.735], [2.602, 5.62, 7.086], [1.279, 6.74, 4.506], [4.413, 1.717, 8.815], [8.916, 3.226, 4.021], [3.48, 4.332, 10.197], [3.324, 0.122, 4.108]], "N": [[4.774, 6.274, 3.193], [2.983, 6.895, 5.57], [5.219, 5.045, 6.216], [9.108, 5.6, 10.884], [8.367, 5.82, 7.708], [10.579, 3.567, 5.295], [4.911, 10.327, 9.907], [3.483, 2.251, 10.506], [5.137, 2.076, 6.57], [10.659, 10.46, 6.745], [8.481, 1.658, 5.209], [6.076, 7.789, 4.987]], "O": [[7.467, 3.416, 7.605], [5.165, 9.386, 7.018], [0.667, 7.728, 10.847], [7.174, 0.937, 2.886], [1.637, 4.153, 9.078], [9.835, 2.012, 2.476], [10.014, 8.19, 1.547], [4.049, 3.676, 8.237], [3.346, 0.331, 7.952], [0.403, 10.973, 1.062], [5.35, 5.131, 10.088], [0.465, 2.041, 10.294], [5.0, 10.177, 4.392], [9.384, 7.963, 9.376], [6.559, 0.659, 0.525], [1.645, 10.492, 3.062], [1.028, 1.743, 7.761], [7.991, 3.873, 2.227], [10.079, 6.569, 4.668], [7.566, 9.268, 3.33], [6.579, 6.558, 0.875], [8.84, 0.943, 7.861], [10.206, 3.436, 8.332], [8.071, 4.656, 5.22], [8.267, 8.556, 7.293], [1.971, 7.288, 2.584], [1.734, 2.232, 2.367], [0.454, 1.26, 4.529], [2.235, 10.367, 5.779], [6.376, 1.189, 8.885], [0.715, 5.973, 6.604], [2.534, 9.003, 8.59], [3.78, 3.845, 1.504], [6.761, 7.282, 9.252], [7.715, 10.059, 9.641], [4.189, 0.812, 2.207], [5.456, 9.364, 1.75], [2.687, 5.884, 0.324], [7.108, 10.499, 5.692], [0.355, 8.488, 3.896], [3.181, 6.264, 8.818], [0.044, 10.536, 9.435], [9.234, 0.865, 10.972], [9.653, 10.336, 3.822], [1.763, 4.937, 3.626], [8.054, 6.649, 2.78], [2.821, 3.848, 6.06], [4.596, 7.679, 10.625], [2.724, 9.119, 0.593], [7.697, 3.135, 10.619], [3.244, 1.952, 4.572]], "Si": [[5.843, 6.616, 10.411], [10.772, 0.606, 10.675], [4.432, 3.578, 6.579], [6.467, 10.968, 10.006], [5.882, 9.347, 5.575], [0.681, 2.891, 8.919], [8.149, 7.363, 8.395]], "Zr": [[10.153, 1.7, 6.497], [7.005, 1.488, 6.842], [1.643, 3.071, 4.437], [9.249, 8.153, 3.423]]}}, "run_times": ["melt and quench on the learned potential PET-MAD-S 1.6 (with VASP's single points, to correct its pressure), 6 runs (97 to 102 atoms): 3,400 to 7,755 s each on 4 vCPUs (AMD EPYC, Intel Xeon).", "r²SCAN+rVV10 relaxation in VASP, 6 runs (97 to 102 atoms): 273 to 464 s each on 16 vCPUs (AMD EPYC, Intel Xeon).", "r²SCAN response to a field in VASP, 4 runs (97 to 102 atoms): 967 to 1,720 s each on 16 vCPUs (AMD EPYC, Intel Xeon).", "r²SCAN+rVV10 force constants in VASP, 4 runs (97 to 102 atoms): 440 to 806 s each on 16 vCPUs (AMD EPYC, Intel Xeon).", "r²SCAN+rVV10 elastic constants in VASP, 6 runs (97 to 102 atoms): 675 to 4,859 s each on 16 vCPUs (AMD EPYC, Intel Xeon).", "HSE06 levels in VASP, 4 runs (97 to 102 atoms): 112 to 152 s each on 16 vCPUs (Intel Xeon).", "r²SCAN optical spectrum in VASP, 4 runs (97 to 102 atoms): 450 to 1,408 s each on 16 vCPUs (AMD EPYC, Intel Xeon)."]}